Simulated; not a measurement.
{"formula": "NaLi3Pa4O12", "space_group": "Im-3", "property": "refractive index and optical absorption", "method": {"name": "r²SCAN with spin–orbit coupling, by independent particles, with the shift that would give HSE06's gap without the coupling, and without excitons, local fields or phonons", "program": "dft", "known_error": "In our tests it missed 15 measured gaps of compounds of Tl, Pb or Bi by 0.4 eV on average, mostly too low, and eight refractive indices were 4% too high."}, "notes": ["Each transition is smeared by 0.1 eV, which limits how well an onset is placed.", "r²SCAN misplaces the f levels of Pa, so the transitions from or to them are unreliable.", "The remaining notes are on the crystal's structure and ground state.", "Few compounds of Pa have been made, so a missing competing phase is likelier than usual.", "Where empty 5f levels set the gap, that in r²SCAN can be far narrower than a hybrid functional's, and we haven't tested it against measurement.", "With spin–orbit coupling a gap in r²SCAN is usually too narrow, so it needn't be nearer the real one than the gap without."], "structure": {"cell": {"a": 8.164}, "sites": [["Na", "2a", 0, 0, 0], ["Li", "6b", 0, 0.5, 0.5], ["Pa", "8c", 0.25, 0.25, 0.25], ["O", "24g", 0, 0.1761, 0.307]], "relaxed_in": "r²SCAN", "starting_structure": "a calculated one from the Alexandria database"}, "values": {"refractive_index_at_long_wavelengths": 1.97, "electronic_permittivity": 3.86, "refractive_index_at_589_nm": 2.0, "abbe_number": 37, "onset_of_direct_absorption_at_1_per_μm_eV": 4.92, "onset_above_band_gap_eV": 0.41, "onset_of_direct_absorption_at_10_per_μm_eV": 5.68, "direct_absorption_at_589_nm_per_μm": 0, "efficiency_of_an_ideal_solar_cell_0.5_μm_thick_by_direct_absorption_percent": 0.0}, "ground_state": {"method": "r²SCAN", "program": "dft", "energy_above_hull_meV_per_atom": 79, "magnetic_order": "none"}, "notes_on_the_results": {"notes": ["Every transition is moved up by 1.54 eV, which without the coupling would make the least direct gap 5.03 eV, as in HSE06. The coupling narrows r²SCAN's least direct gap by 0.44 eV, to 3.05 eV, which the shift makes 4.59 eV. It narrows r²SCAN's band gap by 0.52 eV, and the same change turns the 5.03 eV in HSE06 into 4.51 eV.", "Direct absorption that is under 1 per μm, but can still matter in a thick piece, begins at the least direct gap of 4.59 eV.", "Up to 12 eV, the mean ε₂, smoothed by 0.1 eV, has peaks of 4.8 at 7.6 eV and 5.8 at 9.3 eV.", "Without the coupling, by the same functional and shift, absorption would reach 1 per μm at 5.38 eV, which is 0.35 eV above its band gap of 5.03 eV; the index at 589 nm would be 2.01; the Abbe number would be 36.3; a film's efficiency would be 0.0%."]}, "run_times": {"this_property": ["r²SCAN single point (20 atoms, 32 k-points): 6 s on 4 vCPUs (AMD EPYC).", "HSE06 single point with band energies (20 atoms, 3×3×3 k-mesh, bands at 3 k-points): 57 s on 16 vCPUs (Intel Xeon).", "r²SCAN+SOC single point with band energies (20 atoms, 32 k-points, with a search for the band edges over many further k-points): 9 s on 16 vCPUs (AMD EPYC).", "r²SCAN+SOC single point with independent-particle optics (20 atoms, 4×4×4 k-mesh, 20×20×20 k-mesh for the optics, 214 empty bands): 72 min on 32 vCPUs (Intel Xeon).", "r²SCAN single point with independent-particle optics (20 atoms, 4×4×4 k-mesh, 20×20×20 k-mesh for the optics, 178 bands): 1.9 min on 16 vCPUs (Intel Xeon).", "r²SCAN single point with independent-particle optics (20 atoms, 4×4×4 k-mesh, 178 bands, k·p interpolation between the k-points): 36 s on 4 vCPUs (AMD EPYC).", "Together these used 39 vCPU-hours."]}}